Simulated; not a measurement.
{"formula": "C7H11ClN2OS", "space_group": "C2", "property": "orbital make-up of the electronic states", "method": {"name": "r²SCAN+rVV10, with Löwdin's projections of the states", "program": "our DFT code", "known_error": "In our tests on 61 crystals, our DFT code and VASP agreed within 0.05 eV on a centre and 1 point on a share nine times in ten, but another choice of orbitals often changes a share by 10 to 60% of itself, and typically moves a centre by 0.1 eV, or by 0.3 for an early metal's d and 0.7 for a metal's p."}, "notes": ["Our DFT code projects the states on free atoms' orbitals, made orthogonal by Löwdin's method, and our own script averages over energy, so counts and shares are approximate.", "A shell's centre is the mean energy of the middle 80% of its filled states, over all its element's atoms, and its marks are the means around their 10% and 90% points. Its count includes its share of the bonds, so a formally empty shell has one too.", "Energies are from the valence-band top, and states are counted down to −12 eV. A shell may have gaps between its marks, so its centre is a mean and needn't be a level. Weight in a distant band can pull a mark far out, and the centre too.", "The shares of the highest filled and the lowest empty state are means over any states that are degenerate with them. Those within 0.3 eV can differ, since a flatter band nearby can outweigh that state.", "The rest of the states lies in shells that aren't named, such as most elements' outer s, or in no orbital, as between the atoms.", "The remaining notes are on the crystal's structure and ground state.", "In a crystal of molecules, the gap in r²SCAN+rVV10 was typically 35 to 45% narrower than by G₀W₀ in our tests."], "caution": "Some of these results are doubtful; see the notes after them.", "structure": {"cell": {"a": 17.075, "b": 8.317, "c": 6.54, "beta": 95.16}, "sites": [["C", "4c", 0.0306, 0, 0.2391], ["C", "4c", 0.029, 0.163, 0.2381], ["C", "4c", 0.0771, 0.3745, 0.7474], ["C", "4c", 0.0721, 0.7822, 0.7396], ["C", "4c", 0.0922, 0.0766, 0.7294], ["C", "4c", 0.1655, 0.3786, 0.8068], ["C", "4c", 0.2091, 0.2768, 0.6621], ["H", "4c", 0.0205, 0.7051, 0.74], ["H", "4c", 0.046, 0.4406, 0.8594], ["H", "4c", 0.064, 0.4295, 0.5961], ["H", "4c", 0.0776, 0.9146, 0.2282], ["H", "4c", 0.0744, 0.2513, 0.2225], ["H", "4c", 0.1016, 0.7594, 0.601], ["H", "4c", 0.112, 0.7582, 0.8763], ["H", "4c", 0.1681, 0.4089, 0.1005], ["H", "4c", 0.1845, 0.5037, 0.7877], ["H", "4c", 0.193, 0.3109, 0.5028], ["H", "4c", 0.2275, 0.7857, 0.3034], ["O", "4c", 0.185, 0.3242, 0.0088], ["N", "4c", 0.0479, 0.2091, 0.7435], ["N", "4c", 0.0452, 0.948, 0.742], ["S", "4c", 0.1906, 0.0632, 0.6965], ["Cl", "4c", 0.1127, 0.5771, 0.268]], "relaxed_in": "r²SCAN+rVV10", "starting_structure": "a measured one from the Crystallography Open Database"}, "values": {"filled_shells": {"C 2p": {"electrons_per_atom": 2.7, "centre_eV": -5.55, "lower_mark_eV": -9.1, "upper_mark_eV": -1.9}, "H 1s": {"electrons_per_atom": 0.6, "centre_eV": -5.8, "lower_mark_eV": -9.3, "upper_mark_eV": -2.8}, "O 2p": {"electrons_per_atom": 4.8, "centre_eV": -3.53, "lower_mark_eV": -8.3, "upper_mark_eV": -0.9}, "N 2p": {"electrons_per_atom": 3.0, "centre_eV": -6.2, "lower_mark_eV": -10.8, "upper_mark_eV": -1.8}, "S 3p": {"electrons_per_atom": 3.8, "centre_eV": -3.04, "lower_mark_eV": -6.8, "upper_mark_eV": -0.1}, "Cl 3p": {"electrons_per_atom": 5.7, "centre_eV": -0.79, "lower_mark_eV": -1.5, "upper_mark_eV": -0.6}}, "shares_within_0.3_eV_of_the_valence_band_top_percent": {"S 3p": 43, "C 2p": 34, "N 2p": 11, "Cl 3p": 5, "O 2p": 3, "H 1s": 3, "the rest": 1}, "shares_within_0.3_eV_of_the_conduction_band_bottom_percent": {"C 2p": 49, "N 2p": 27, "S 3p": 9, "H 1s": 6, "the rest": 10}, "shares_of_the_highest_filled_state_percent": {"S 3p": 37, "C 2p": 34, "N 2p": 14, "Cl 3p": 12, "H 1s": 2, "the rest": 1}, "shares_of_the_lowest_empty_state_percent": {"C 2p": 44, "N 2p": 30, "S 3p": 10, "H 1s": 5, "Cl 3p": 1, "the rest": 10}}, "ground_state": {"method": "r²SCAN+rVV10", "program": "our DFT code", "energy_above_hull_meV_per_atom": 208, "magnetic_order": "none"}, "notes_on_the_results": {"notes": ["What a shell has below the lowest energy that is counted, as in the 2s bands of N, O and F, is left out, so its count can be short. That limit may run through a band here, so the marks and centres of N 2p may depend on it."]}, "run_times": {"this_property": ["Our DFT code, r²SCAN+rVV10 single point with density of states (46 atoms, 4×4×4 k-mesh, 576-point k-mesh for the density of states): 78 s on 16 vCPUs (AMD EPYC)."]}}